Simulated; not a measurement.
{"material": "amorphous SiO₂/largely crystalline HfO₂ with an oxide layer of 50% Dy and 50% Ge", "family": "dipole layers between amorphous silica and largely crystalline hafnia", "design": {"dopant": "Ge", "codopant": "Dy", "share": 50}, "added_cations_1e14_per_cm2": {"Dy": 3.63, "Ge": 3.63}, "method": "Learned potentials made this structure. NEP89 quenched the two films, and PET-MAD relaxed them, and then, with every mass set to 25 u, melted the middle of the stack at 5000 K, held it at 3200 K for 4.5 ps, cooled it to 1400 K in 9 ps and then to 100 K, and relaxed it. r²SCAN in our DFT code at 500 eV (PAW, Γ point, dipole correction) then relaxed it for up to 12 steps, towards 0.12 eV/Å. Atoms tagged 0 stayed where the potentials put them, and those tagged 2 moved as one body. The undoped stacks' and crystalline oxides' values were calculated beforehand in our DFT code, with the same PAW files. A threshold shift is the vacuum step of a blank, which is the same stack with a layer of HfO₂, less this stack's. The learned potential is poor for open 4f shells, so it melted Y in place of Dy, and only the DFT relaxation tells the two apart. There Dy is trivalent, with its 4f electrons held in the core, so their levels are left out of the gap.", "check_against_measurements": "This method missed its check: for six elements, differences between mean shifts were 0.32 V off, where 0.25 was allowed and predicting no change gives 0.44. That supports a large change's direction, and not its size. The other quantities are unchecked. Measured with Dy alone, in other stacks: about −0.25 V from a 1 nm cap, of which an unknown share reached the interface (Van Elshocht et al., Journal of Vacuum Science and Technology B 27, 209, 2009). No measured shift was compared for Ge.", "limits": "There is no silicon channel, gate metal or fixed charge, and the layer was put at the interface by hand. The potentials have no explicit long-range electrostatics. PET-MAD's energies favour large dipoles more than r²SCAN's do, so it probably exaggerates differences between layers. The slab's free faces can set its gap. The melt's height is fixed by an assumed volume for each oxide, which the added thickness mostly repeats.", "note": "This is one small glass. Its step scatters from glass to glass by 0.6 to 1.2 V, depending on the layer, so only the mean of many is a prediction. A state's shares are as our DFT code divides it among the atoms, and another division would give other shares.", "caution": "Some of these results are doubtful; see the notes after them.", "zero_of_the_shifts": "The blank only adds HfO₂ to HfO₂, which should shift nothing, yet its vacuum step lies 0.26 ± 0.05 V from that of the stack with no layer, for an unknown cause. So the zero of these shifts is unsure by about that much, and those from the blank were mostly more negative than the measured ones. This layer's mean shift is negative from the blank and positive from the stack with no layer, so the calculation doesn't show which way it moves a threshold.", "threshold_shift_of_all_cells_V": {"mean": -0.188, "standard_error": 0.068, "cells": 127, "mean_from_the_stack_with_no_layer": 0.074}, "r2SCAN": {"vacuum_step_hafnia_less_silica_eV": -1.526, "slab_gap_eV": 3.657, "highest_filled_state_shares": {"Si": 0.0, "O": 0.94, "Hf": 0.02, "Ge": 0.01, "Dy": 0.03}, "lowest_empty_state_shares": {"Si": 0.01, "O": 0.5, "Hf": 0.28, "Ge": 0.12, "Dy": 0.09}, "threshold_shift_V": -0.566, "largest_force_left_eV_per_angstrom": 0.115, "dopants": {"Dy": {"effective_coordination_number": 4.63, "oxygen_bond_angstrom": 2.256, "share_of_its_oxygens_on_Si": 0.2, "share_of_its_oxygens_on_Hf": 0.53}, "Ge": {"effective_coordination_number": 4.15, "oxygen_bond_angstrom": 1.77, "share_of_its_oxygens_on_Si": 0.24, "share_of_its_oxygens_on_Hf": 0.53}}, "Si_O_Si_bridges": 44, "oxygens_on_one_Si": 8, "O_O_bonds": 0}, "structure_from_the_learned_potentials": {"cell_angstrom": [10.5, 10.5, 29.0], "elements": "Si O Si Si Si O O O O Si O O Si O O O O O Si O O Si O O Si Si O Si O Si O O O O Si O O Si O Si O O O Si Si O Si Si Si O Si O O O Si O O O O O O O O Si O O O O O Si O O O Hf Hf Hf Hf Hf Hf O Hf O Hf O O O O O Hf Hf O O O O Hf O O O Hf O O O O O Hf O O O O Hf Hf Hf Hf O O O O O O O O Hf O Hf O O O Hf O O O O Hf O O O O Hf O Hf O O Hf O O O Ge O O O Dy O O Ge O Ge Dy Dy Ge O O O O O O Dy", "tags": "1111011000111011111000110010011000100100011110010011110001100100001101111212212111112121222112222111121212112122121122111121122111221122222212221111111111111111111111", "positions_angstrom": [[8.616, 8.667, 12.018], [8.947, 10.231, 11.959], [5.913, 7.576, 11.425], [2.311, 7.364, 9.413], [8.864, 7.868, 6.266], [10.25, 1.966, 11.68], [1.688, 6.247, 10.39], [5.533, 2.681, 6.604], [7.373, 4.471, 5.964], [2.384, 2.802, 8.819], [3.058, 10.194, 12.43], [9.281, 3.886, 10.245], [4.942, 4.91, 11.706], [10.433, 10.126, 8.495], [4.606, 10.056, 10.273], [8.707, 1.142, 9.713], [8.88, 8.075, 10.505], [3.282, 1.74, 9.633], [7.904, 7.435, 9.334], [9.747, 3.645, 5.315], [7.304, 3.575, 8.408], [9.928, 2.061, 5.695], [5.962, 6.119, 12.176], [9.262, 8.129, 13.402], [4.35, 5.27, 8.724], [6.373, 3.944, 7.114], [2.344, 8.752, 10.27], [0.784, 9.171, 7.483], [3.167, 4.187, 8.605], [1.835, 5.619, 11.915], [0.985, 4.235, 11.835], [6.188, 0.344, 5.585], [8.029, 0.079, 7.43], [1.421, 7.861, 8.168], [0.158, 3.3, 10.868], [2.064, 2.247, 7.356], [4.922, 0.519, 7.938], [6.053, 2.062, 11.894], [10.311, 8.581, 6.346], [8.949, 4.845, 6.097], [3.718, 6.763, 8.803], [1.223, 6.5, 13.066], [6.991, 8.412, 12.34], [8.543, 4.48, 8.96], [4.67, 0.935, 9.482], [1.906, 10.106, 6.799], [2.13, 1.106, 6.223], [8.878, 1.203, 11.33], [5.07, 1.144, 6.438], [5.334, 5.141, 7.455], [3.533, 9.288, 11.182], [4.381, 7.983, 11.629], [5.76, 1.793, 10.315], [7.954, 5.856, 9.506], [7.746, 10.481, 5.825], [3.649, 1.097, 5.639], [9.071, 6.394, 5.591], [5.127, 4.918, 10.094], [5.511, 3.528, 12.311], [9.815, 1.931, 7.324], [0.899, 1.515, 5.224], [5.459, 1.013, 12.984], [9.45, 4.824, 7.654], [9.256, 0.728, 8.263], [8.181, 7.773, 7.751], [7.981, 8.925, 5.385], [3.416, 5.189, 12.113], [7.66, 2.003, 12.033], [8.751, 1.072, 5.108], [4.385, 0.95, 16.458], [6.396, 7.772, 9.884], [0.998, 2.942, 9.557], [4.281, 5.723, 17.967], [7.09, 9.167, 23.463], [5.33, 7.591, 18.406], [8.84, 6.583, 22.364], [5.338, 1.332, 22.362], [3.71, 5.052, 19.794], [5.338, 6.581, 22.365], [5.471, 3.915, 20.095], [7.171, 5.058, 19.738], [8.73, 1.084, 20.248], [8.958, 2.391, 18.58], [8.898, 9.032, 19.661], [1.837, 10.462, 23.833], [2.732, 6.31, 15.688], [0.093, 5.175, 21.885], [9.081, 9.784, 17.083], [0.089, 9.17, 23.464], [1.838, 6.582, 22.369], [0.085, 10.424, 21.88], [1.893, 5.904, 20.167], [7.172, 6.38, 18.19], [3.587, 10.419, 21.878], [0.089, 3.918, 23.466], [7.09, 2.445, 22.074], [1.836, 2.768, 23.889], [3.403, 3.304, 18.838], [8.794, 7.65, 17.993], [6.924, 8.878, 18.019], [8.85, 7.543, 15.989], [8.84, 8.019, 23.891], [7.552, 9.692, 15.061], [5.338, 10.46, 23.835], [7.08, 10.159, 19.798], [0.09, 7.7, 22.074], [1.524, 2.261, 16.4], [4.664, 8.828, 14.234], [8.837, 10.461, 23.839], [3.412, 9.947, 19.642], [8.84, 1.332, 22.364], [3.589, 9.168, 23.462], [0.062, 10.16, 19.845], [1.838, 8.022, 23.892], [8.82, 3.898, 19.922], [5.296, 6.429, 20.187], [7.091, 10.418, 21.878], [3.588, 7.694, 22.077], [5.299, 9.076, 19.93], [8.795, 6.393, 20.264], [3.621, 8.604, 18.032], [5.373, 2.497, 18.685], [0.088, 2.452, 22.071], [1.772, 2.16, 18.325], [0.046, 3.991, 14.743], [7.09, 7.694, 22.075], [8.836, 5.21, 23.836], [9.731, 9.475, 15.144], [0.043, 1.014, 18.388], [5.318, 4.75, 15.281], [5.339, 2.768, 23.888], [3.585, 5.167, 21.882], [10.485, 5.284, 19.696], [5.442, 1.108, 20.139], [7.086, 5.168, 21.88], [3.588, 2.445, 22.075], [5.337, 5.209, 23.838], [3.587, 3.916, 23.466], [8.84, 2.769, 23.891], [1.836, 1.334, 22.36], [1.961, 1.065, 20.167], [5.339, 8.019, 23.889], [7.089, 3.916, 23.464], [1.838, 5.211, 23.845], [0.416, 3.558, 18.725], [5.294, 7.301, 16.26], [0.027, 2.448, 15.489], [7.068, 3.582, 18.128], [9.035, 2.645, 16.546], [3.485, 0.607, 15.13], [10.432, 6.156, 14.772], [0.907, 8.505, 15.437], [10.205, 0.873, 14.775], [4.292, 5.77, 16.16], [5.118, 2.369, 16.613], [7.271, 10.156, 16.749], [7.234, 3.915, 15.752], [3.046, 8.453, 15.824], [4.3, 10.406, 13.677], [1.659, 9.031, 19.768], [7.223, 0.964, 18.118], [8.055, 5.51, 14.709], [10.314, 6.399, 18.077], [5.482, 10.288, 16.479], [3.535, 0.813, 17.913], [6.98, 7.43, 14.644]]}, "structure_after_r2SCAN": {"cell_angstrom": [10.5, 10.5, 29.0], "elements": "Si O Si Si Si O O O O Si O O Si O O O O O Si O O Si O O Si Si O Si O Si O O O O Si O O Si O Si O O O Si Si O Si Si Si O Si O O O Si O O O O O O O O Si O O O O O Si O O O Hf Hf Hf Hf Hf Hf O Hf O Hf O O O O O Hf Hf O O O O Hf O O O Hf O O O O O Hf O O O O Hf Hf Hf Hf O O O O O O O O Hf O Hf O O O Hf O O O O Hf O O O O Hf O Hf O O Hf O O O Ge O O O Dy O O Ge O Ge Dy Dy Ge O O O O O O Dy", "tags": "1111011000111011111000110010011000100100011110010011110001100100001101111212212111112121222112222111121212112122121122111121122111221122222212221111111111111111111111", "positions_angstrom": [[8.721, 8.692, 11.952], [8.938, 10.276, 11.923], [5.987, 7.561, 11.431], [2.312, 7.352, 9.405], [8.864, 7.868, 6.266], [10.286, 1.987, 11.679], [1.685, 6.213, 10.346], [5.533, 2.681, 6.604], [7.373, 4.471, 5.964], [2.384, 2.802, 8.819], [3.121, 10.169, 12.445], [9.304, 3.906, 10.24], [4.982, 4.906, 11.673], [10.433, 10.126, 8.495], [4.604, 10.054, 10.26], [8.721, 1.175, 9.701], [8.953, 8.104, 10.439], [3.299, 1.753, 9.636], [7.931, 7.441, 9.325], [9.747, 3.645, 5.315], [7.304, 3.575, 8.408], [9.928, 2.061, 5.695], [6.022, 6.09, 12.141], [9.458, 8.177, 13.29], [4.35, 5.27, 8.724], [6.373, 3.944, 7.114], [2.371, 8.709, 10.305], [0.784, 9.171, 7.483], [3.167, 4.187, 8.605], [1.882, 5.626, 11.879], [1.006, 4.262, 11.832], [6.188, 0.344, 5.585], [8.029, 0.079, 7.43], [1.421, 7.861, 8.168], [0.179, 3.326, 10.869], [2.064, 2.247, 7.356], [4.922, 0.519, 7.938], [6.111, 2.08, 11.821], [10.311, 8.581, 6.346], [8.949, 4.845, 6.097], [3.718, 6.763, 8.803], [1.36, 6.577, 13.012], [7.122, 8.349, 12.327], [8.543, 4.485, 8.96], [4.677, 0.934, 9.476], [1.906, 10.106, 6.799], [2.13, 1.106, 6.223], [8.91, 1.25, 11.31], [5.07, 1.144, 6.438], [5.334, 5.141, 7.455], [3.573, 9.257, 11.188], [4.461, 7.982, 11.631], [5.81, 1.784, 10.255], [7.961, 5.864, 9.513], [7.746, 10.481, 5.825], [3.649, 1.097, 5.639], [9.071, 6.394, 5.591], [5.163, 4.91, 10.065], [5.51, 3.507, 12.27], [9.815, 1.931, 7.324], [0.899, 1.515, 5.224], [5.588, 0.969, 12.872], [9.45, 4.824, 7.654], [9.256, 0.728, 8.263], [8.181, 7.773, 7.751], [7.981, 8.925, 5.385], [3.455, 5.18, 12.062], [7.715, 2.1, 11.99], [8.751, 1.072, 5.108], [4.749, 1.026, 16.335], [6.439, 7.799, 9.888], [1.006, 2.935, 9.564], [4.692, 5.807, 17.833], [7.502, 9.288, 23.302], [5.721, 7.706, 18.265], [9.252, 6.704, 22.203], [5.75, 1.453, 22.2], [4.109, 5.151, 19.648], [5.75, 6.702, 22.204], [5.878, 4.02, 19.95], [7.568, 5.17, 19.576], [9.139, 1.213, 20.092], [9.373, 2.505, 18.43], [9.304, 9.164, 19.512], [2.249, 10.583, 23.671], [3.085, 6.355, 15.598], [0.505, 5.296, 21.724], [9.471, 9.879, 16.919], [0.502, 9.291, 23.303], [2.25, 6.703, 22.207], [0.498, 10.545, 21.719], [2.295, 6.017, 20.008], [7.56, 6.505, 18.052], [3.999, 10.54, 21.716], [0.501, 4.039, 23.305], [7.502, 2.566, 21.913], [2.249, 2.889, 23.728], [3.792, 3.405, 18.713], [9.178, 7.759, 17.864], [7.316, 8.992, 17.878], [9.15, 7.641, 15.867], [9.252, 8.14, 23.73], [7.89, 9.786, 14.926], [5.75, 10.581, 23.673], [7.483, 10.276, 19.645], [0.502, 7.821, 21.912], [1.89, 2.362, 16.243], [4.863, 8.85, 14.172], [9.249, 10.582, 23.677], [3.806, 10.054, 19.51], [9.252, 1.453, 22.202], [4.002, 9.289, 23.301], [0.471, 10.287, 19.692], [2.251, 8.143, 23.731], [9.222, 4.029, 19.753], [5.689, 6.54, 20.038], [7.503, 10.539, 21.717], [4.0, 7.815, 21.915], [5.706, 9.196, 19.786], [9.211, 6.522, 20.086], [3.992, 8.7, 17.922], [5.761, 2.612, 18.542], [0.501, 2.573, 21.91], [2.166, 2.274, 18.159], [0.379, 4.06, 14.61], [7.502, 7.816, 21.914], [9.248, 5.331, 23.674], [10.058, 9.55, 14.964], [0.446, 1.13, 18.228], [5.688, 4.852, 15.145], [5.751, 2.889, 23.727], [3.997, 5.288, 21.721], [10.897, 5.406, 19.514], [5.862, 1.232, 19.99], [7.499, 5.29, 21.719], [4.0, 2.566, 21.913], [5.749, 5.33, 23.677], [4.0, 4.037, 23.304], [9.253, 2.89, 23.73], [2.248, 1.455, 22.199], [2.348, 1.172, 20.014], [5.751, 8.14, 23.727], [7.501, 4.037, 23.302], [2.251, 5.332, 23.684], [0.82, 3.672, 18.57], [5.647, 7.392, 16.151], [0.392, 2.513, 15.328], [7.45, 3.706, 17.963], [9.408, 2.705, 16.399], [3.762, 0.655, 15.088], [10.658, 6.203, 14.755], [1.194, 8.546, 15.33], [10.568, 0.946, 14.607], [4.662, 5.854, 16.033], [5.485, 2.454, 16.458], [7.658, 10.266, 16.61], [7.574, 3.931, 15.618], [3.306, 8.484, 15.77], [4.438, 10.403, 13.606], [2.049, 9.14, 19.628], [7.631, 1.08, 17.965], [8.396, 5.565, 14.647], [10.692, 6.478, 17.864], [5.864, 10.39, 16.364], [3.928, 0.922, 17.802], [7.308, 7.489, 14.586]]}, "notes_on_the_results": {"known_limit": "Where our DFT code holds a lanthanide's 4f shell in the core, it uses pslibrary's PAW files with an added f projector. That projector was set by agreement with VASP, so a repeat in VASP isn't wholly independent. "}, "run_times": ["melt and quench of 2 cells with the learned potential PET-MAD, 64 runs (166 atoms): 1,964 to 5,375 s each on 4 vCPUs (AMD EPYC, Intel Xeon).", "r²SCAN relaxation in our DFT code, 128 runs (166 atoms): 105 to 1,311 s each on 16 vCPUs (AMD EPYC, Intel Xeon).", "HSE06 single point in our DFT code, 4 runs (166 atoms): 472 to 553 s each on 16 vCPUs (AMD EPYC)."]}